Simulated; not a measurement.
{"formula": "La2Y2S3", "space_group": "C2/m", "property": "optical response and colour of a metal", "method": {"name": "r²SCAN+rVV10", "program": "dft", "known_error": "In our tests on 21 metals, its reflectance near 633 nm missed the measured one by 4 percentage points in the median, but by 19 to 28 in copper, TiN and AuAl₂, and in an earlier test by 38 in VN."}, "notes": ["The spectrum is that of independent particles, without local fields or spin–orbit coupling. The free electrons' damping isn't calculated, but taken as 0.1 eV. The transitions between bands are smeared by 0.1 eV, and their lifetimes, which would smooth peaks and dips, are left out.", "A reflectance is a flat surface's at normal incidence, and the colour is that of its mirror reflection in daylight. They and ε are means over polarisations. The film is free-standing and has that mean ε, and the sunlight is AM1.5G. The sphere is far smaller than the wavelength, and a value for a range is a mean over photon energy.", "r²SCAN+rVV10 misplaces the f levels of La, so the transitions from or to them are unreliable.", "The lowest plasmon is taken as the first energy at which ε₁ rises through zero with an ε₂ under 2, or under 5 if that zero is sharp. The strongest peak of energy loss can lie far higher. Over 8 eV ε₁ often grazes zero, so the plasmon can be many eV wide, and another zero could have counted. Its energy hasn't been tested against measurement."], "values": {"unscreened_plasma_energy_of_free_electrons_eV": 2.92, "least_unscreened_plasma_energy_over_polarisations_eV": 2.33, "polarisation_of_plasmon_and_onset": "in the direction in which the crystal conducts best", "lowest_plasmon_eV": 12.61, "interband_onset_eV": null, "reflectance_percent": {"450 nm": 32, "550 nm": 49, "633 nm": 60, "650 nm": 61}, "permittivity_at_633_nm": {"ε1": -6.3, "ε2": 7.8}, "interband_ε2": {"0.5 eV": 49, "0.75 eV": 40, "1 eV": 26, "1.25 eV": 23, "1.5 eV": 16, "2 eV": 7.2, "3 eV": 4.7, "5 eV": 3.5}, "plasmonic_quality_−ε1/ε2_at_633_nm": 0.8, "colour_CIELAB": {"L*": 75, "a*": 5, "b*": 20, "C*": 21}, "sunlight_absorbed_by_an_opaque_piece_percent": 45, "daylight_through_a_10_nm_film_percent": 55, "width_of_hyperbolic_range_eV": 0.0, "absorption_of_a_small_sphere_in_water_um2_per_um3": {"400 to 700 nm": 37, "700 to 1350 nm": 7.3}, "mean_interband_ε2_from_800_to_2500_nm": 30}, "structure": {"cell": {"a": 13.457, "b": 4.019, "c": 6.879, "beta": 103.26}, "sites": [["La", "4i", 0.3779, 0, 0.1439], ["Y", "4i", 0.1311, 0, 0.366], ["S", "2a", 0, 0, 0], ["S", "4i", 0.2543, 0, 0.7397]], "relaxed_in": "r²SCAN+rVV10", "starting_structure": "a calculated one from the Alexandria database"}, "ground_state": {"method": "r²SCAN+rVV10", "program": "dft", "energy_above_hull_meV_per_atom": 47, "magnetic_order": "none"}, "notes_on_the_results": {"notes": ["The free electrons' plasma energy is 2.92 eV (3.4 along b, 2.9 at 21° from a and 2.3 at 34° from c). The plasmon is given for light polarised in the direction in which the crystal conducts best. That polarisation's ε₁ first rises through zero at 2.68 eV, but with an ε₂ of 4.4 that is too damped to count as a plasmon. With such a loss a zero counts only if its width is under a fifth of its energy, and this one's width is 1.47 eV. The lowest zero that is sharp, or has little loss, is the plasmon at 12.61 eV.", "Up to 8 eV, the mean ε₂ of the transitions between bands has a local peak of 6.6 at 6.2 eV. For light polarised in the direction in which the crystal conducts best, the ε₂ of the transitions between bands is already over 1 at 0.3 eV, the lowest energy that is looked at, so no onset is given. A clear window, in which it stays under 1 just above the plasmon, is looked for only where the plasmon lies under 5 eV.", "At 633 nm, depending on the polarisation, the reflectance runs from 56 to 64%, a contrast of 8 points.", "Between 0.5 and 5 eV, a small sphere of it in water absorbs with its most prominent peak at 2.32 eV, where its cross-section for each volume is 48 μm² per μm³ and ε is −2.2 + 3.9i for the polarisation that absorbs most. The sphere's plasmon needs ε₁ near −3.5 and a small ε₂.", "From 2.46 eV to 3.31 eV, ε₁ is negative for one polarisation and positive for another, and that is the widest of several such stretches. But to count as hyperbolic it has to be larger in size than ε₂ in both, and no such range is 0.05 eV wide. Within that stretch it comes nearest at 2.64 eV, where ε is −1.0 + 4.9i at 31° from a and 0.67 + 5.9i at 44° from c."]}, "run_times": {"this_property": ["r²SCAN+rVV10 single point with independent-particle optics (7 atoms, 392 k-points, 196-point k-mesh for the optics, 118 bands, k·p interpolation between the k-points): 30 s on 16 vCPUs (AMD EPYC)."]}}